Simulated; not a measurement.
{"material": "amorphous Sn₁₃Sb₆Ge₅Se₇₆", "nominal_atomic_percent": {"Ge": 5.0, "Sb": 6.0, "Se": 76.0, "Sn": 13.0}, "how_its_cells_were_made": "A learned potential (a NEP) cooled 6 melts of about 100 atoms (starting temperature 1200 K) at 0.7 K/ps, under 0.3 GPa, and another, PET-MAD, annealed them. VASP, in r²SCAN+rVV10 without spin, then relaxed each glass's atoms and volume at 0 K. The melts were cooled under a load, which was chosen to bring six trial glasses near their measured densities. So fast a quench leaves more disorder than a real glass has, and the composition may really crystallise or unmix.", "cell": "Number 5 of 6. One cell's values scatter about the glass's.", "atoms_in_the_cell": {"Ge": 5, "Sb": 6, "Se": 76, "Sn": 13}, "structure": {"method": "A learned potential's quench, last relaxed in r²SCAN+rVV10 by our DFT code.", "cubic_cell_side_angstrom": 14.408, "positions_angstrom": {"Ge": [[10.85, 7.1, 2.94], [14.24, 3.24, 10.06], [7.26, 13.58, 9.68], [3.48, 6.12, 1.8], [4.64, 6.46, 5.24]], "Sb": [[8.7, 2.15, 2.42], [2.36, 9.67, 10.66], [7.57, 0.64, 6.47], [0.87, 6.33, 13.67], [0.55, 12.1, 8.43], [2.95, 0.2, 3.62]], "Se": [[14.32, 8.36, 7.17], [13.19, 10.04, 8.25], [8.17, 4.7, 2.27], [6.0, 8.64, 8.73], [12.05, 5.65, 1.54], [9.11, 13.37, 3.55], [1.71, 9.47, 13.44], [13.15, 5.32, 9.7], [7.5, 3.63, 13.19], [13.12, 10.24, 1.68], [13.86, 4.11, 13.86], [6.59, 12.83, 0.52], [8.19, 11.91, 11.04], [9.98, 7.9, 7.44], [3.93, 4.8, 3.69], [6.0, 12.41, 8.04], [2.96, 12.94, 5.63], [11.99, 12.44, 10.19], [12.19, 5.99, 6.1], [2.61, 10.7, 8.06], [5.47, 1.9, 7.36], [1.22, 6.78, 1.82], [7.4, 7.17, 13.72], [8.93, 0.56, 8.75], [6.83, 1.77, 0.11], [10.47, 2.07, 4.52], [0.33, 0.58, 12.21], [9.65, 11.55, 6.86], [11.07, 4.37, 10.37], [10.39, 9.88, 12.91], [9.23, 8.3, 1.79], [6.15, 10.95, 4.5], [13.64, 11.84, 14.25], [12.9, 7.32, 13.38], [2.18, 5.79, 7.86], [5.73, 6.64, 12.16], [6.96, 6.9, 5.02], [3.42, 2.59, 0.47], [11.69, 13.14, 0.26], [9.88, 3.99, 8.3], [7.72, 4.72, 8.8], [9.24, 11.03, 2.98], [10.57, 2.19, 0.47], [3.94, 4.79, 14.23], [2.62, 11.27, 2.37], [11.37, 13.16, 6.62], [3.3, 8.41, 5.37], [0.48, 2.07, 8.1], [6.05, 0.43, 11.29], [4.41, 5.22, 7.26], [5.52, 0.87, 3.72], [2.26, 2.21, 5.12], [14.22, 8.96, 4.83], [2.07, 3.58, 10.89], [12.46, 12.44, 4.67], [11.9, 9.06, 4.02], [12.84, 1.96, 6.88], [8.63, 2.51, 11.43], [6.02, 10.56, 0.37], [2.22, 5.85, 10.18], [6.9, 8.33, 10.85], [10.22, 5.76, 4.83], [12.97, 2.04, 2.73], [13.48, 8.31, 11.27], [5.1, 7.88, 1.63], [2.54, 0.04, 9.54], [14.06, 5.4, 4.8], [9.39, 6.36, 12.72], [3.04, 13.55, 13.75], [4.62, 10.84, 11.34], [0.09, 11.39, 5.13], [10.11, 8.55, 9.7], [0.14, 0.58, 1.78], [0.84, 11.72, 11.04], [8.53, 2.92, 5.61], [12.87, 1.81, 11.39]], "Sn": [[3.97, 13.31, 11.36], [9.96, 11.09, 9.38], [3.48, 11.03, 14.29], [7.57, 6.98, 7.52], [10.69, 10.71, 0.9], [0.94, 2.13, 14.23], [9.83, 4.73, 0.31], [14.18, 2.81, 4.85], [4.3, 9.65, 3.34], [12.71, 10.67, 11.98], [4.16, 14.13, 7.56], [6.6, 13.04, 3.08], [8.93, 0.48, 13.23]]}}, "density": {"method": "The volume that VASP's r²SCAN+rVV10 gave after the learned potential's quench.", "known_error": "It was about 4% under the measured density in 32 chalcogenide glasses and films.", "g_per_cm3": 4.8}, "thermal_conductivity": {"method": "Calculated by the harmonic theory of Allen and Feldman, in r²SCAN+rVV10 without spin, by our plane-wave PAW DFT code. That relaxed the cell's atoms again at its volume, to 0.003 eV/Å, and found its force constants by perturbation theory, at 300 eV and Γ. They were interpolated to 4×4×4 wavevectors, with the long-ranged forces of the Born charges. A mode's diffusivity sums its couplings to the others by the heat flux, and we gave that sum's delta function a Gaussian's standard deviation of 0.35 meV, which is four spacings of the lower half of the modes. The modes have Bose–Einstein statistics, and the structure is frozen at every temperature. Anharmonicity, the long free paths of sound waves, any electrons' heat and a film's interfaces are left out.", "known_error": "It usually reads low, and it failed its check on changes. For about 35 chalcogenide glasses and films at room temperature, it gave a median of about 0.75 of the measured value, and 0.6 to 1.15 for eight in ten. Most bulk selenides read about 0.7, as did Ge₂Sb₂Te₅, the best-measured film, while one laboratory's films and two Te-rich glasses mostly read high. It followed the changes among bulk Ge–Ga–Se glasses, but among like tellurides it did worse than assuming none. Other temperatures are unchecked, and many such glasses soften or crystallise below 600 K.", "at_300_k_w_per_m_k": 0.147, "along_x_y_and_z_at_300_k_w_per_m_k": [0.14, 0.136, 0.166], "by_temperature_w_per_m_k": {"100 K": 0.135, "150 K": 0.142, "200 K": 0.145, "250 K": 0.146, "300 K": 0.147, "400 K": 0.148, "500 K": 0.148, "600 K": 0.149}}, "dielectric_response": {"method": "Perturbation theory in r²SCAN+rVV10 by our DFT code, on one shifted k-point, with the ions' part from the harmonic modes at Γ. One soft mode can dominate that part in a cell.", "known_error": "These weren't checked against measurements, and defect levels in a quenched cell's gap can inflate them. In 99 chalcogenide cells the electronic constant was a median 6% above that of a method in VASP, and the static one 9%. In this cell, the program warned that the k-points may be too few for this response.", "electronic_dielectric_constant": 8.85, "static_dielectric_constant": 15.3, "mean_born_charges_e": {"Ge": 2.55, "Sb": 3.0, "Se": -0.94, "Sn": 3.11}}, "run_times": ["r²SCAN+rVV10 relaxation, perturbation theory with a field and Allen–Feldman sums in our DFT code (100 atoms): 809 s on 16 vCPUs (AMD EPYC)."]}